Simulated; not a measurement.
{"formula": "La2CP", "space_group": "P1", "property": "surface energy and work function", "of": {"face": "(0 0 1)", "terminations": ["half a plane of La, with C at 0.26 Å beneath it as cut", "half a plane of La, with P at 0.55 Å beneath it as cut"]}, "method": {"name": "r²SCAN on a slab", "program": "dft", "known_error": "In our r²SCAN tests, work functions were 0.2 eV too low on average and up to 0.7 (37 faces of 16 crystals), and five elements' mean surface energies within 21% of measurement; compounds' are untested."}, "notes": ["The surface stress is rough: in our test on one face of a metal, it went from 0.8 to 1.9 N/m with the mesh and the thickness.", "The cut leaves half of one plane on each side, and a face that ends in a whole plane can have very different values.", "The slab's two sides differ, so its energy and stress are their means, and any pair of numbers is in the order of the terminations.", "The slab is bare and stoichiometric. A learned potential (PET-OMat) chose its cut and starting positions, from which r²SCAN relaxed it, with its middle held. A reconstruction may have been missed, and no other thickness was tried."], "caution": "Some of these results are doubtful; see the notes after them.", "structure": {"cell": {"a": 8.904, "b": 8.953, "c": 9.119, "alpha": 90.45, "beta": 90.08, "gamma": 90.12}, "sites": [["La", "1a", 0, 0, 0], ["La", "1a", -0.0015, 0.8946, 0.5736], ["La", "1a", 0.1202, 0.2549, 0.3556], ["La", "1a", 0.1241, 0.6431, 0.2377], ["La", "1a", 0.2152, 0.2565, 0.7226], ["La", "1a", 0.2327, 0.632, 0.8227], ["La", "1a", 0.3609, 0.8892, 0.4821], ["La", "1a", 0.3678, 0.9911, 0.1188], ["La", "1a", 0.4609, 0.5245, 0.4767], ["La", "1a", 0.4922, 0.4099, 0.1062], ["La", "1a", 0.6023, 0.7616, 0.8584], ["La", "1a", 0.6406, 0.1417, 0.7161], ["La", "1a", 0.7242, 0.7685, 0.231], ["La", "1a", 0.7514, 0.1402, 0.3472], ["La", "1a", 0.8679, 0.3784, 0.968], ["La", "1a", 0.8832, 0.5085, 0.5957], ["C", "1a", 0.123, 0.9496, 0.2659], ["C", "1a", 0.1607, 0.6479, 0.5383], ["C", "1a", 0.1684, 0.4954, 0.5107], ["C", "1a", 0.4244, 0.6778, 0.238], ["C", "1a", 0.4448, 0.7043, 0.0919], ["C", "1a", 0.9214, 0.2383, 0.73], ["C", "1a", 0.9239, 0.1931, 0.5861], ["C", "1a", 0.9738, 0.9196, 0.2831], ["P", "1a", 0.1823, 0.3221, 0.0422], ["P", "1a", 0.2981, 0.953, 0.7958], ["P", "1a", 0.4391, 0.2007, 0.4164], ["P", "1a", 0.5392, 0.4453, 0.7849], ["P", "1a", 0.6782, 0.08, 0.0327], ["P", "1a", 0.6774, 0.8325, 0.5467], ["P", "1a", 0.8011, 0.4571, 0.2844], ["P", "1a", 0.9245, 0.6977, 0.9096]], "relaxed_in": "r²SCAN", "starting_structure": "a calculated one from the Materials Project", "slab": {"atoms": 64, "thickness_A": 18.2, "surface_cell": {"a": 8.9, "b": 8.95, "gamma": 90.1}}}, "values": {"mean_surface_energy_J_per_m2": 1.0, "work_function_eV": [2.01, 1.96], "mean_tensile_surface_stress_averaged_over_directions_N_per_m": 0.9, "outer_atoms_move_out_from_slab_middle_A": [{"La": -0.46}, {"La": -0.11}]}, "ground_state": {"method": "r²SCAN", "program": "dft", "energy_above_hull_meV_per_atom": 8, "magnetic_order": "none"}, "notes_on_the_results": {"notes": ["Relaxing forms new La–P bonds of 3.08 Å in place of severed ones.", "It moves La atoms by up to 2.2 Å, so the values are of a face that has rearranged, and may no longer end as it was cut.", "The cut breaks 15.1 La–La (3.39 to 3.96 Å), 13.8 La–C (2.60 to 3.06 Å) and 10.0 La–P (2.94 to 3.47 Å) bonds per nm², for the two new faces together.", "Another cut of this face gives 1.02 J/m², as the mean of its two sides."]}, "run_times": {"this_property": ["The learned potential PET-OMat, first guess at the structure, which DFT may not use (32 atoms): 11 s on 4 vCPUs (Intel Xeon).", "The learned potential PET-OMat, screening and relaxations of candidate slabs, 4 runs: from 60 s (at most 112 atoms, 1 face) to 6.2 min (at most 200 atoms, 3 faces) on 16 vCPUs, summing to 14 min.", "r²SCAN relaxation in a fixed cell, 6 runs (64 atoms, cell with vacuum): from 7.0 min (20 k-points, 9 steps) to 12 min (25 k-points, 9 steps) on 16 vCPUs (Intel Xeon), summing to 59 min.", "r²SCAN single point, 9 runs: from 6.1 min (32 atoms, 336 k-points) to 12 min (64 atoms, 49 k-points, cell with vacuum) on 16 vCPUs (Intel Xeon), summing to 71 min.", "Together these used 38 vCPU-hours.", "These runs were for 6 cuts of its faces together."]}}